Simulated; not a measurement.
{"film": "amorphous In–Ga–Zn oxide (In:Ga:Zn = 2:3:1)", "defect": "one added H", "series": "Added H atoms in amorphous In–Ga–Zn oxide (In:Ga:Zn = 2:3:1), from site to site", "method": "Plane-wave PAW DFT in our DFT code, at the one k-point (¼, ¼, ¼) and at the film's own fixed lattice. r²SCAN found the structures, with the middle of a smooth cutoff at 330 eV in the searches and then at 540 eV. HSE06, DD-PBE0 and HISS are single points at those structures, at 510 eV. DD-PBE0 has 1/ε∞ = 0.282 of exact exchange, by the film's calculated ε∞, and HISS is a double range-separated hybrid. An even number of electrons was relaxed without spin, and then tested for a lower magnetic state in r²SCAN, but in the hybrids only at saddles with a narrow gap. \"HSE06, relaxed\" is no single point, but has each structure converged again in HSE06. At each charge DFT relaxed starting structures about the site, and for a full shell that stayed there a learned potential proposed more. The lowest form at the site was taken, which needn't be the lowest in the cell. Where hops were searched, it then settled, step by step, into any lower minimum that it reaches with its electrons kept, either over less than 0.2 eV or, if that minimum is no hop away, by a way no higher than its lowest hop. Values are for the settled form unless they say otherwise. H was searched throughout one sphere, of radius 3.5 Å about an O, so its forms lie at different places. At +1 it's a hydroxyl. At −1 it was searched as H⁻ on metal, and separately as a hydroxyl beside two electrons that metals trap within 4.2 Å of the H, and a level takes the lower of those in each method unless it says otherwise. That second search mostly began by drawing two metals together as the O between them made way. It had no learned potential, hops or settling, so how fast its form arises is unknown, and charge 0 wasn't started from it. A hop moves an O or H by over 1.5 Å to another site, or changes what an H is bonded to. It keeps any trapped electrons at every minimum and saddle on its way, and in r²SCAN has a barrier back of at least 0.15 eV. Its barrier is r²SCAN's highest saddle over the start, with no zero-point energy or correction for images. Where it has several, those within 0.1 eV of that one were tested too, and some lower ones, as where its prefactor is large. Its rate adds the waiting time over any of them that lengthens the wait by a quarter or more in some method. An untested one may still be the slowest. A rate is along that one way, and counts no time in any minimum but the start. A hop's end may fall further. A single hop may be undone, so these aren't the activation energies of diffusion. Climbing-image nudged elastic bands (NEBs) ran towards the likeliest neighbouring minima. A saddle was sought at each hump, and any that converged was relaxed down both sides, until saddles, or NEBs with no hump, joined the two ends, or a few rounds had run. The lowest hops found are given, with each sort of end in turn. Rates are from harmonic transition-state theory with quantum modes and no thermal expansion, times Skodje and Truhlar's tunnelling factor for a parabolic barrier. A prefactor is one saddle's rate divided by exp(−barrier/kT), so it includes the zero-point energy, which the barrier leaves out. Every method's rate has r²SCAN's prefactor, in which any other mode within 15 cm⁻¹ of zero counts as 15. The modes are the whole cell's, at the lower cutoff. Structures and charges are r²SCAN's. In, Ga and Zn count as bonded to O within 2.65, 2.35 and 2.5 Å, and to H within 2.45, 2.2 and 2.25. A bond to O is broken or made if it passes that by 0.15 Å on both sides. Coordinates are in Å from the O, the vacant site, the H or the middle of two H.", "film's_making": "The film is modelled by 8 cubic, periodic and stoichiometric cells of 174 atoms, with no surface and no hydrogen of their own. A learned potential cooled each from a melt, at 10 K/ps from 1,900 to 700 K, at no pressure. r²SCAN relaxed the cells to zero pressure, though a cube keeps a shear stress of about 1 GPa, and aged them: it put a vacancy (neutral, and +2) or a proton at each O, or a hydride beside each metal atom, relaxed, undid that and relaxed again, and kept any form that was over 0.04 eV lower with no O–O or metal–metal bond. A wider search can still find lower ones. A sputtered or ALD film isn't made so, and its structure may differ.", "known_errors": "At 34 sites r²SCAN's search was repeated with twice the effort and another seed. Of their 50 lowest barriers, 37 stayed within 0.05 eV. The rest moved by a median of 24%, and three several-fold, mostly as the defect began in another form. At the full cutoff and with opposite finite differences, 12 hops' r²SCAN prefactors moved by 0.08 of a decade (root mean square; 20%), but the harmonic approximation itself wasn't tested. Converged again in cells eight times as large, in r²SCAN at the lower cutoff, 61 barriers moved by 0.10 eV (root mean square; 12% of their mean), and most where the defect rearranges the film widely. Nine more had saddles whose filled level lay over r²SCAN's conduction edge or within 0.3 eV of it, and at least four of those ionised. Even with their electrons kept at the defect, the nine fell by 25% on average (17% in HSE06 at those structures), and two by over 75%. At the same structures, 31 r²SCAN barriers differed in VASP by 0.05 eV (root mean square; 6%). Against the RPA at the same structures, 36 barriers of defects with H were on average 12% lower in r²SCAN, and 7 to 8% in HSE06 and DD-PBE0, while HISS's scattered by 12%. For 24 of bare vacancies, the root mean square difference was 5% in HSE06 and DD-PBE0, 10% in r²SCAN and 14% in HISS. ", "lab_check": "We found no measurement of single hops in a film, or of H⁻'s, so only H⁺'s long-range diffusion was tested. For H⁺ in crystalline In₂O₃, HSE06's diffusivity at 450 °C was 6 times the measured one, within our bar of 30 times, but its activation energy was 44% (0.21 eV) too high, which misses our bar of 25%. In amorphous InGaZnO₄, HSE06's diffusivity (a geometric mean of eight cells) was off from four measured ones by a factor of 12 (from the logarithms' root mean square), within the bar of 30, being about 12 times too low at 100 °C and 19 times too high at 400. Its activation energy was 54% (0.44 eV) over the slope through those four, which misses the bar of 25%, and the other methods' were 46 to 68% over. The search was widened after the first comparison, in which HSE06 had a factor of 14 and 61%. The four are from one study, by way of a later paper's figure, of films rich in H whose ratio we took to be 1:1:1, and don't lie on one line: deuterium's slope up to 200 °C is 0.89 eV, and H's from 300 °C is 1.29. In crystalline ZnO, where we set no bar as measured slopes disagree, HSE06's diffusivity at 300 °C was about 85 times two measured ones, which traps may lower. Models of films' anneals and transistors' drift that were built on like calculations have missed their tests against measurements.", "cell": {"atoms": "In24 Ga36 Zn12 O102", "side_Å": 13.13, "film's_density_g/cm³": 5.81}, "site": "cell 6, site 72, an O that was chosen at random, apart from its cell's others", "charges": [{"charge": "+1", "start": {"hydrogen_is": "a hydroxyl", "hydrogen": [{"nearest_O_Å": 0.971, "next_O_Å": 2.44, "between_those_O_Å": 2.67, "nearest_O's_metals": "Ga at 1.89 Å (4 O), Ga at 2.11 Å (5 O)", "Bader_charge_e": 0.6}]}, "search": "17 relaxations at neighbouring places, 61 NEBs and 86 saddles, after pooling with another search in this cell", "hops": [{"hop": "the proton moves to another O", "saddles_on_the_way": 1, "H_moves_Å": [1.26], "film's_change": {"furthest_move": "Ga by 0.74 Å", "move_over_0.5_Å": "1 Ga, 1 Zn and 1 O", "bonds_broken": "2 In–O, 1 Ga–O and 1 Zn–O", "bonds_made": "1 Ga–O"}, "saddle": {"its_unstable_mode_moves_most": "H", "hydrogen": [{"nearest_O_Å": 1.141, "next_O_Å": 1.35, "between_those_O_Å": 2.48, "nearest_O's_metals": "Ga at 1.82 Å (4 O), In at 2.10 Å (6 O)", "Bader_charge_e": 0.63}], "atoms_within_3.5_Å_of_the_moving_H_xyz": "H 0.00 0.00 0.00; O 0.39 -0.23 -1.05; O -0.48 0.53 1.15; Ga -1.37 1.89 0.07; O -2.17 0.52 -0.95; Ga 1.84 -1.34 -1.06; Ga 0.79 1.22 2.29; O 0.34 2.66 -0.48; In -0.89 0.20 -2.66; O 2.13 -1.94 0.65; In 2.30 1.81 -0.81; O 2.41 1.25 1.37; O 3.20 -0.06 -0.92", "imaginary_wavenumber_cm⁻¹": 503}, "end": {"hydrogen_is": "a hydroxyl", "hydrogen": [{"nearest_O_Å": 0.978, "next_O_Å": 2.12, "between_those_O_Å": 3.02, "nearest_O's_metals": "Ga at 1.84 Å (4 O), In at 2.11 Å (6 O)", "Bader_charge_e": 0.63}]}, "end_over_the_start_eV": {"r²SCAN": 0.12, "HSE06": 0.1, "DD-PBE0": 0.12, "HISS": 0.12, "HSE06, relaxed": 0.1}, "barrier_eV": {"r²SCAN": 0.55, "HSE06": 0.48, "DD-PBE0": 0.49, "HISS": 0.48, "HSE06, relaxed": 0.5}, "barrier's_range_across_methods": {"eV": 0.07, "percent_of_their_mean": 14}, "zero-point_change_eV": -0.09, "rates": {"100 °C": {"prefactor_THz": 34.0, "log10_of_the_rate_per_second": {"r²SCAN": 6.1, "HSE06": 7.1, "DD-PBE0": 7.0, "HISS": 7.0, "HSE06, relaxed": 6.8}, "range_in_decades": 1.0, "H's_rate_over_D's": 3.4}, "250 °C": {"prefactor_THz": 13.0, "log10_of_the_rate_per_second": {"r²SCAN": 7.8, "HSE06": 8.5, "DD-PBE0": 8.4, "HISS": 8.5, "HSE06, relaxed": 8.3}, "range_in_decades": 0.7, "H's_rate_over_D's": 2.5}, "400 °C": {"prefactor_THz": 7.5, "log10_of_the_rate_per_second": {"r²SCAN": 8.8, "HSE06": 9.3, "DD-PBE0": 9.2, "HISS": 9.3, "HSE06, relaxed": 9.1}, "range_in_decades": 0.5, "H's_rate_over_D's": 2.1}}}, {"hop": "the proton moves to another O", "saddles_on_the_way": 2, "H_moves_Å": [1.48], "film's_change": {"furthest_move": "Zn by 1.12 Å", "move_over_0.5_Å": "1 Zn and 1 Ga", "bonds_broken": "1 Ga–O and 2 Zn–O", "bonds_made": "1 In–O, 2 Ga–O and 1 Zn–O"}, "saddle": {"its_unstable_mode_moves_most": "H", "hydrogen": [{"nearest_O_Å": 1.202, "next_O_Å": 1.26, "between_those_O_Å": 2.38, "nearest_O's_metals": "Ga at 1.91 Å (4 O), In at 2.10 Å (4 O), In at 2.39 Å (6 O)", "Bader_charge_e": 0.63}], "atoms_within_3.5_Å_of_the_moving_H_xyz": "H 0.00 0.00 0.00; O -0.68 0.24 -0.96; O 0.41 0.32 1.15; Ga -0.35 2.03 -0.37; Ga -0.88 -0.30 2.43; O 1.87 0.00 -1.88; In -2.54 -0.70 -0.67; O -2.32 -0.82 1.41; Ga 1.88 1.24 1.91; O 1.31 2.67 -0.84; In 0.32 0.14 -3.13; O -1.38 3.06 0.70", "imaginary_wavenumber_cm⁻¹": 1035}, "end": {"hydrogen_is": "a hydroxyl", "hydrogen": [{"nearest_O_Å": 0.978, "next_O_Å": 2.12, "between_those_O_Å": 2.59, "nearest_O's_metals": "Ga at 2.01 Å (5 O), In at 2.13 Å (4 O), In at 2.37 Å (6 O)", "Bader_charge_e": 0.62}]}, "end_over_the_start_eV": {"r²SCAN": 0.32, "HSE06": 0.35, "DD-PBE0": 0.37, "HISS": 0.37, "HSE06, relaxed": 0.37}, "barrier_eV": {"r²SCAN": 0.75, "HSE06": 0.79, "DD-PBE0": 0.81, "HISS": 0.85, "HSE06, relaxed": 0.81}, "barrier's_range_across_methods": {"eV": 0.1, "percent_of_their_mean": 13}, "zero-point_change_eV": -0.12, "rates": {"100 °C": {"prefactor_THz": 620.0, "log10_of_the_rate_per_second": {"r²SCAN": 4.7, "HSE06": 4.2, "DD-PBE0": 3.8, "HISS": 3.3, "HSE06, relaxed": 3.9}, "range_in_decades": 1.4, "H's_rate_over_D's": 5.6}, "250 °C": {"prefactor_THz": 160.0, "log10_of_the_rate_per_second": {"r²SCAN": 7.0, "HSE06": 6.6, "DD-PBE0": 6.4, "HISS": 6.0, "HSE06, relaxed": 6.4}, "range_in_decades": 1.0, "H's_rate_over_D's": 3.3}, "400 °C": {"prefactor_THz": 79.0, "log10_of_the_rate_per_second": {"r²SCAN": 8.3, "HSE06": 8.0, "DD-PBE0": 7.8, "HISS": 7.5, "HSE06, relaxed": 7.9}, "range_in_decades": 0.8, "H's_rate_over_D's": 2.6}}}, {"hop": "the proton moves to another O", "saddles_on_the_way": 2, "H_moves_Å": [2.71], "film's_change": {"furthest_move": "Zn by 1.15 Å", "move_over_0.5_Å": "1 Zn and 2 Ga", "bonds_broken": "1 In–O, 3 Ga–O and 2 Zn–O", "bonds_made": "1 In–O, 3 Ga–O and 1 Zn–O"}, "saddle": {"its_unstable_mode_moves_most": "H", "hydrogen": [{"nearest_O_Å": 1.232, "next_O_Å": 1.31, "between_those_O_Å": 2.53, "nearest_O's_metals": "Ga at 1.89 Å (4 O), Ga at 1.91 Å (4 O)", "Bader_charge_e": 0.63}], "atoms_within_3.5_Å_of_the_moving_H_xyz": "H 0.00 0.00 0.00; O -0.81 0.82 0.43; O 0.93 -0.71 -0.60; Ga 1.07 -0.09 -2.31; Ga 0.15 2.30 1.12; Ga -2.43 0.54 1.39; O 1.60 2.52 0.04; O 2.67 0.48 1.30; O 0.00 1.24 -2.87; Ga 2.97 1.13 -0.38; O -1.81 -0.51 2.83; O 0.39 1.78 2.88; In 2.42 -2.40 -0.72; O 2.50 1.12 -2.16", "imaginary_wavenumber_cm⁻¹": 1261}, "end": {"hydrogen_is": "a hydroxyl", "hydrogen": [{"nearest_O_Å": 0.966, "next_O_Å": 2.32, "between_those_O_Å": 2.67, "nearest_O's_metals": "Ga at 1.90 Å (4 O), In at 2.20 Å (5 O)", "Bader_charge_e": 0.6}]}, "end_over_the_start_eV": {"r²SCAN": -0.32, "HSE06": -0.31, "DD-PBE0": -0.31, "HISS": -0.36, "HSE06, relaxed": -0.29}, "barrier_eV": {"r²SCAN": 0.95, "HSE06": 0.94, "DD-PBE0": 0.98, "HISS": 1.01, "HSE06, relaxed": 0.97}, "barrier's_range_across_methods": {"eV": 0.07, "percent_of_their_mean": 7}, "zero-point_change_eV": -0.14, "rates": {"100 °C": {"prefactor_THz": 440.0, "log10_of_the_rate_per_second": {"r²SCAN": 1.8, "HSE06": 1.9, "DD-PBE0": 1.4, "HISS": 1.0, "HSE06, relaxed": 1.6}, "range_in_decades": 1.0, "H's_rate_over_D's": 8.9}, "250 °C": {"prefactor_THz": 67.0, "log10_of_the_rate_per_second": {"r²SCAN": 4.7, "HSE06": 4.8, "DD-PBE0": 4.4, "HISS": 4.1, "HSE06, relaxed": 4.5}, "range_in_decades": 0.7, "H's_rate_over_D's": 4.0}, "400 °C": {"prefactor_THz": 28.0, "log10_of_the_rate_per_second": {"r²SCAN": 6.3, "HSE06": 6.4, "DD-PBE0": 6.1, "HISS": 5.9, "HSE06, relaxed": 6.2}, "range_in_decades": 0.5, "H's_rate_over_D's": 2.9}}}]}, {"charge": "−1", "start": {"hydrogen_is": "H on metal", "hydrogen": [{"nearest_O_Å": 2.592, "its_metals": "In at 1.72 Å (5 O)", "Bader_charge_e": -0.33}]}, "search": "22 relaxations at neighbouring places, 13 NEBs and 18 saddles", "ionising": "It can give electrons to the conduction band, as it becomes a hydroxyl. In r²SCAN the lowest such way found has its top 0.91 eV over the start. That is only an upper bound, and has no rate, since the band lies well over its true edge at this k-point.", "hops": [{"hop": "H moves among the metals", "saddles_on_the_way": 1, "H_moves_Å": [2.07], "film's_change": {"furthest_move": "In by 1.03 Å", "move_over_0.5_Å": "1 In, 3 O and 1 Zn", "bonds_broken": "2 In–O, 1 Ga–O and 1 Zn–O", "bonds_made": "1 In–O, 1 Ga–O and 2 Zn–O"}, "saddle": {"its_unstable_mode_moves_most": "H", "hydrogen": [{"nearest_O_Å": 2.655, "its_metals": "In at 1.99 Å (4 O), In at 2.22 Å (5 O)", "Bader_charge_e": -0.45}], "atoms_within_3.5_Å_of_the_moving_H_xyz": "H 0.00 0.00 0.00; In -1.25 1.18 1.00; In 1.77 -1.35 0.02; O 0.00 -2.23 1.44; O 2.63 0.58 -0.47; O 0.20 0.92 2.61; O -2.68 -0.42 0.81; O 0.07 2.13 -1.87; Ga 1.78 1.45 -1.85; O 1.12 0.03 -2.81; O 2.21 -0.78 2.00; Ga 0.46 -0.97 2.93; O -0.33 3.11 0.57; Ga -0.64 0.86 -3.10", "imaginary_wavenumber_cm⁻¹": 77}, "end": {"hydrogen_is": "H on metal", "hydrogen": [{"nearest_O_Å": 2.615, "its_metals": "In at 1.74 Å (4 O)", "Bader_charge_e": -0.36}]}, "end_over_the_start_eV": {"r²SCAN": 0.26, "HSE06": 0.29, "DD-PBE0": 0.33, "HISS": 0.43, "HSE06, relaxed": 0.27}, "barrier_eV": {"r²SCAN": 0.71, "HSE06": 0.84, "DD-PBE0": 0.9, "HISS": 1.13, "HSE06, relaxed": 0.81}, "barrier's_range_across_methods": {"eV": 0.42, "percent_of_their_mean": 48}, "zero-point_change_eV": -0.11, "rates": {"100 °C": {"prefactor_THz": 760.0, "log10_of_the_rate_per_second": {"r²SCAN": 5.3, "HSE06": 3.6, "DD-PBE0": 2.7, "HISS": -0.3, "HSE06, relaxed": 3.9}, "range_in_decades": 5.6, "H's_rate_over_D's": 1.4}, "250 °C": {"prefactor_THz": 400.0, "log10_of_the_rate_per_second": {"r²SCAN": 7.8, "HSE06": 6.6, "DD-PBE0": 5.9, "HISS": 3.7, "HSE06, relaxed": 6.8}, "range_in_decades": 4.0, "H's_rate_over_D's": 1.3}, "400 °C": {"prefactor_THz": 290.0, "log10_of_the_rate_per_second": {"r²SCAN": 9.2, "HSE06": 8.2, "DD-PBE0": 7.7, "HISS": 6.0, "HSE06, relaxed": 8.4}, "range_in_decades": 3.1, "H's_rate_over_D's": 1.2}}}, {"hop": "from H on metal to a hydroxyl", "saddles_on_the_way": 1, "H_moves_Å": [1.43], "film's_change": {"furthest_move": "O by 0.22 Å"}, "saddle": {"its_unstable_mode_moves_most": "H", "hydrogen": [{"nearest_O_Å": 1.374, "next_O_Å": 2.52, "between_those_O_Å": 2.98, "nearest_O's_metals": "Ga at 1.89 Å (4 O), Ga at 2.11 Å (5 O), In at 2.15 Å (6 O)", "its_metals": "In at 1.90 Å (4 O)", "Bader_charge_e": 0.1}], "atoms_within_3.5_Å_of_the_moving_H_xyz": "H 0.00 0.00 0.00; O 0.05 0.75 -1.15; In 0.84 -0.56 1.61; Ga 0.60 2.30 -0.21; O 1.76 -1.65 -0.76; O 1.51 1.85 1.29; Ga -1.84 1.65 -1.45; In 1.19 -0.35 -2.59; O -1.58 -2.44 -0.59; O -1.16 2.76 -0.10; O -2.51 -0.02 -1.90; In 0.39 -3.20 -0.07; Ga -1.92 -1.73 -2.26", "imaginary_wavenumber_cm⁻¹": 1150}, "end": {"hydrogen_is": "a hydroxyl", "hydrogen": [{"nearest_O_Å": 0.992, "next_O_Å": 2.48, "between_those_O_Å": 2.91, "nearest_O's_metals": "Ga at 1.94 Å (4 O), In at 2.19 Å (6 O), Ga at 2.27 Å (5 O)", "Bader_charge_e": 0.52}], "trapped_electrons": {"of_the_highest_filled_level": "In with 4 O has 21% (and gains 0.66 e)"}}, "end_over_the_start_eV": {"r²SCAN": 0.35, "HSE06": 0.47, "DD-PBE0": 0.6, "HISS": 0.92, "HSE06, relaxed": 0.41}, "barrier_eV": {"r²SCAN": 0.77, "HSE06": 0.86, "DD-PBE0": 0.93, "HISS": 1.15, "HSE06, relaxed": 0.86}, "barrier's_range_across_methods": {"eV": 0.38, "percent_of_their_mean": 42}, "zero-point_change_eV": -0.09, "rates": {"100 °C": {"prefactor_THz": 270.0, "log10_of_the_rate_per_second": {"r²SCAN": 4.0, "HSE06": 2.8, "DD-PBE0": 1.9, "HISS": -1.1, "HSE06, relaxed": 2.8}, "range_in_decades": 5.2, "H's_rate_over_D's": 3.1}, "250 °C": {"prefactor_THz": 98.0, "log10_of_the_rate_per_second": {"r²SCAN": 6.6, "HSE06": 5.7, "DD-PBE0": 5.0, "HISS": 2.9, "HSE06, relaxed": 5.7}, "range_in_decades": 3.7, "H's_rate_over_D's": 2.0}, "400 °C": {"prefactor_THz": 64.0, "log10_of_the_rate_per_second": {"r²SCAN": 8.0, "HSE06": 7.4, "DD-PBE0": 6.8, "HISS": 5.2, "HSE06, relaxed": 7.4}, "range_in_decades": 2.9, "H's_rate_over_D's": 1.7}}, "notes": ["At the end, in r²SCAN, HSE06 and HISS, the highest filled level lies over the conduction edge or within 0.3 eV of it, so in a larger cell the band may take its electrons."]}]}], "note_on_the_runs": "A run of rough relaxations has up to four, with the time of all and the steps of the longest.", "run_times": ["rough r²SCAN relaxations of a search, in our DFT code, 11 runs (175 atoms): 77 to 2,039 s each on 4 vCPUs (AMD EPYC, Intel Xeon).", "rough r²SCAN bands, with their saddles and descents, in our DFT code, 52 runs (175 atoms): 386 to 7,395 s each on 8 vCPUs (AMD EPYC, Intel Xeon).", "rough r²SCAN bands, with their saddles and descents, in our DFT code, 22 runs (175 atoms): 333 to 6,215 s each on 4 vCPUs (AMD EPYC, Intel Xeon).", "a rough r²SCAN saddle and its descents, in our DFT code (175 atoms): 1,120 s on 4 vCPUs (AMD EPYC 9755).", "r²SCAN saddle search and single point, in our DFT code, 6 runs (175 atoms): 404 to 1,435 s each on 8 vCPUs (AMD EPYC 9755, Intel Xeon).", "single points in HSE06, DD-PBE0, HISS, with the search for lower states, in our DFT code, 10 runs (175 atoms): 40 to 140 s each on one H100.", "HSE06 saddle search and single point, in our DFT code, 5 runs (175 atoms): 31 to 38 s each on one H100.", "r²SCAN relaxation and single point, in our DFT code, 5 runs (175 atoms): 342 to 1,822 s each on 8 vCPUs (AMD EPYC 9755, Intel Xeon).", "HSE06 relaxation and single point, in our DFT code, 5 runs (175 atoms): 26 to 37 s each on one H100.", "the whole cell's rough r²SCAN force constants, by finite differences, in our DFT code (175 atoms): 7,104 s on 16 vCPUs (Intel Xeon).", "the whole cell's rough r²SCAN force constants, by finite differences, in our DFT code, 6 runs (175 atoms): 202 to 276 s each on one H100."]}